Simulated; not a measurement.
{"formula": "Pd2AuBi", "space_group": "P4/mmm", "property": "orbital make-up of the electronic states", "method": {"name": "r²SCAN, with Löwdin's projections of the states", "program": "our DFT code", "known_error": "In our tests on 61 crystals, our DFT code and VASP agreed within 0.05 eV on a centre and 1 point on a share nine times in ten, but another choice of orbitals often changes a share by 10 to 60% of itself, and typically moves a centre by 0.1 eV, or by 0.3 for an early metal's d and 0.7 for a metal's p."}, "notes": ["Our DFT code projects the states on free atoms' orbitals, made orthogonal by Löwdin's method, and our own script averages over energy, so counts and shares are approximate.", "A shell's centre is the mean energy of the middle 80% of its filled states, over all its element's atoms, and its marks are the means around their 10% and 90% points. Its count includes its share of the bonds, so a formally empty shell has one too.", "Energies are from the Fermi level, and states are counted down to −12 eV, or −17 for Bi 6s and Bi 6p. A shell may have gaps between its marks, so its centre is a mean and needn't be a level. Weight in a distant band can pull a mark far out, and the centre too.", "Densities of states are of both spins, and are converged to about 5%, except beside narrow peaks and in dips. Those at the Fermi level are averaged over about 0.1 eV, so beside a steep edge they take in its tail.", "The rest of the states lies in shells that aren't named, such as most elements' outer s, or in no orbital, as between the atoms. Most metals' empty p shells aren't projected on, so their neighbours' counts and shares take in part of that weight.", "These states are calculated without spin–orbit coupling, which would split Au 5d and Bi 6p."], "caution": "The crystal's structure or ground state is in some doubt; see the notes after the results.", "structure": {"cell": {"a": 3.481, "c": 6.082}, "sites": [["Pd", "2g", 0, 0, 0.2386], ["Au", "1c", 0.5, 0.5, 0], ["Bi", "1d", 0.5, 0.5, 0.5]], "relaxed_in": "r²SCAN", "starting_structure": "a calculated one from the Alexandria database"}, "values": {"filled_shells": {"Pd 4d": {"electrons_per_atom": 9.4, "centre_eV": -2.58, "lower_mark_eV": -4.8, "upper_mark_eV": -1.2}, "Au 5d": {"electrons_per_atom": 9.7, "centre_eV": -4.1, "lower_mark_eV": -5.3, "upper_mark_eV": -1.9}, "Bi 6s": {"electrons_per_atom": 1.8, "centre_eV": -10.8, "lower_mark_eV": -12.8, "upper_mark_eV": -2.2}, "Bi 6p": {"electrons_per_atom": 3.0, "centre_eV": -4.06, "lower_mark_eV": -6.4, "upper_mark_eV": -0.8}}, "states_at_the_fermi_level_per_eV_per_atom": 0.32, "mean_states_per_eV_per_atom_in_ranges_from_the_fermi_level": {"−1.5 to 0 eV": 0.73, "−0.3 to 0 eV": 0.42, "0 to 0.3 eV": 0.3, "0 to 1.5 eV": 0.33}, "shares_at_the_fermi_level_percent": {"Pd 4d": 39, "Bi 6p": 26, "Au 5d": 5, "Bi 6s": 5, "the rest": 25}, "states_at_the_fermi_level_per_eV_per_atom_of_its_element": {"Pd 4d": 0.25, "Au 5d": 0.066, "Bi 6s": 0.065, "Bi 6p": 0.33}}, "ground_state": {"method": "r²SCAN", "program": "our DFT code", "energy_above_hull_meV_per_atom": 55, "magnetic_order": "none"}, "notes_on_the_results": {"notes": ["Within 1.5 eV of the Fermi level the density of states, per eV and atom and averaged over about 0.1 eV, is highest (2.07) at the lower end of that range. Within 1.5 eV of the Fermi level it is lowest (0.29) at +0.30 eV.", "The remaining notes are on the crystal's structure and ground state.", "Another structure of this formula, one from the Materials Project in space group Fm-3m, lies 30 meV per atom below the crystal."]}, "run_times": {"this_property": ["Our DFT code, r²SCAN single point with density of states (4 atoms, 600 k-points, 3,971-point k-mesh for the density of states): 22 s on 4 vCPUs (Intel Xeon)."]}}